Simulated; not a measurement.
{"formula": "V2MoPt", "space_group": "P4/mmm", "property": "magnetic ground state among collinear orders", "method": {"name": "r²SCAN", "program": "dft", "known_error": "On metals of V to Ni other than oxides and halides in our tests, it told rightly whether a magnet has a net moment or is an antiferromagnet in 82 of 96, made strong magnets' net moments 14% too large on average, and gave moments to 13 of 22 that have no magnetic order. Its competing phases and elements may have used any of our builds. Put on one zero, their energies agreed within 0.13 meV per atom in nine of ten, but about one magnetic run in fifty ended in another state."}, "notes": ["The moments are spins alone, and a site's is that within a sphere whose radius is about 0.4 of its atom's shortest bond.", "The values with spin–orbit coupling rest on a further run, with no atom moved and the spins started along c. All the others leave it out.", "The polarisation is averaged over about 0.1 eV.", "Moments that are too large can reverse the polarisation's sign, as they do in iron.", "In our tests r²SCAN made most magnetic metals' net moments too large, a few by over half. A weak moment can be several times too large, and even a large one may not be real."], "caution": "Some of these results are doubtful; see the notes after them.", "values": {"magnetic_order": "ferrimagnetic", "kind_of_order_is_decided_in_this_method": true, "net_moment_μB_per_formula_unit": 1.79, "magnetisation_T": 0.36, "site_moments_μB": {"V": 1.08, "Mo": -0.63, "Pt": 0.15}, "spin_polarisation_at_fermi_level_percent": 61, "with_spin_orbit": {"sizes_of_spin_moments_μB": {"V": 1.06, "Mo": 0.62, "Pt": 0.14}, "net_spin_moment_μB_per_formula_unit": 1.75}, "without_it_on_the_same_k_points": {"sizes_of_spin_moments_μB": {"V": 1.08, "Mo": 0.63, "Pt": 0.15}, "net_spin_moment_μB_per_formula_unit": 1.79}, "list_of_orders": [{"order": "the ground state's order (spins opposed in all of the Mo–V pairs at 2.66 Å, none of the V–V pairs at 3.00 Å and none at 3.21 Å)", "energy_meV_per_magnetic_atom": 0}, {"order": "spins opposed in none of the V–V pairs at 3.00 Å and all at 3.21 Å (0.8 μB on V and no moment on Mo)", "energy_meV_per_magnetic_atom": 29}, {"order": "spins opposed in half of the V–V pairs at 3.00 Å and all at 3.21 Å (0.8 μB on V and no moment on Mo)", "energy_meV_per_magnetic_atom": 41}]}, "structure": {"cell": {"a": 4.247, "c": 3.208}, "sites": [["V", "2e", 0, 0.5, 0.5], ["Mo", "1a", 0, 0, 0], ["Pt", "1c", 0.5, 0.5, 0]], "relaxed_in": "r²SCAN", "starting_structure": "a calculated one from the Alexandria database"}, "ground_state": {"method": "r²SCAN", "program": "dft", "energy_above_hull_meV_per_atom": 88}, "notes_on_the_results": {"notes": ["By their coarse meshes of k-points, the list's energies can be several meV off.", "Spins are opposed in all of the Mo–V pairs at 2.66 Å and in none of the V–V pairs at 3.00 Å.", "This is the lowest state found from eight collinear starts. The list's distances and energies, per V or Mo atom, are from rougher runs with fewer k-points, on the structure relaxed from parallel spins. Some spins of a parallel start turned over by themselves, so there is no relaxed parallel state to compare with. The list leaves out further states, from +45 up."]}}